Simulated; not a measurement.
{"formula": "Ag2CdSiSe4", "space_group": "I-42m", "property": "point defect", "of": {"defect": "N on Se's site"}, "method": {"name": "DD-RSH-CAM supercell at one k-point, with the atoms held where r²SCAN+rVV10 left them after a search in PBEsol, and corrected for its size", "program": "VASP 6.6.1, with our DFT code for the band gap and the permittivities, and pydefect 0.10.1 for the correction", "known_error": "Four deep acceptors' levels were 0.4 to 1.2 eV deeper than measured."}, "notes": ["Charges from +1 to −1 were calculated, in a supercell of 48 atoms whose images lie 11.0 Å apart. There, at one mean-value k-point, away from Γ, VASP relaxed nine defect structures with PBEsol, and then, with r²SCAN+rVV10, the best at each charge that the defect held. A relaxation stops, often at its first step in the second functional, once it is predicted to gain under 4 meV more in the first or 8 meV in the second, and that gain is counted. One that runs out of steps may have up to 50 meV left. The size correction (after Kumagai and Oba) uses a static permittivity of 9.1 to 10.7 by axis.", "Only the nearest neighbours are listed, so longer bonds may be left out.", "The remaining notes are on the crystal's structure and ground state.", "Another structure of this formula, one from our own calculations in space group I-4, lies 12 meV per atom below the crystal.", "r²SCAN+rVV10 puts Cu's and Ag's filled d levels too high, so such a compound's gap is typically 0.6 to 1.1 eV too narrow, and can close."], "caution": "Some of these results are doubtful; see the notes after them.", "values": {"host_band_gap_eV": 1.8, "stable_charges": [0, -1], "transition_levels": [{"charges": "0/-1", "above_valence_band_eV": null, "below_conduction_band_eV": null}]}, "structure": {"cell": {"a": 5.805, "c": 12.01}, "sites": [["Ag", "4d", 0, 0.5, 0.25], ["Cd", "2a", 0, 0, 0], ["Si", "2b", 0, 0, 0.5], ["Se", "8i", 0.2217, 0.2217, 0.3846]], "relaxed_in": "r²SCAN+rVV10", "starting_structure": "a calculated one, made by putting other elements into a structure from the Materials Project or the Crystallography Open Database and relaxing it with the learned potential PET-OMat"}, "ground_state": {"method": "r²SCAN+rVV10", "program": "our DFT code", "energy_above_hull_meV_per_atom": 30, "magnetic_order": "none"}, "notes_on_the_results": {"notes": ["VASP then ran DD-RSH-CAM on three of the defect's structures and on the perfect cell, with the atoms held. Those are the states that were stable in r²SCAN or might become so, and the hybrid hasn't tested any other charge. The valence-band top is the perfect cell's highest level, moved by r²SCAN's step from its k-point to the true top, and the gap of 1.8 eV is DD-RSH-CAM's by our DFT code. DD-RSH-CAM's share of exact exchange falls from 100% at short range to 14% at long range, which is the inverse of the crystal's electronic permittivity, and is half way between at 0.4 Å.", "A carrier that is widely spread in r²SCAN isn't shown to be localised in the hybrid. In so small a cell its exchange with itself and the size correction then make its level too deep, so that isn't settled. In our tests such acceptors came out 0.15 to 0.35 eV deeper than measured.", "As the Fermi level rises through the gap, the defect's charge goes from 0 to −1. (0/−1) isn't settled, and came out 0.40 eV above the valence-band top and 1.40 eV below the conduction-band bottom. No positive state was found to be stable in the gap (though the crossing (+1/0) lies only 0.27 eV inside the valence band).", "Counting from the valence-band top, the study from r²SCAN+rVV10's energies, in HSE06's gap of 1.4 eV, has (0/−1) at 0.08 eV. That puts (0/−1) 1.32 eV below HSE06's conduction-band bottom. Not all of that study's levels are settled.", "At a charge of −1, it has 1 Si at 1.67 Å, 1 Cd at 2.20 Å and 2 Ag at 2.22 Å, where Se had 1 Si at 2.29 Å, 2 Ag at 2.62 Å and 1 Cd at 2.67 Å, and lies 0.3 Å off the site. At a charge of 0, with one unpaired electron and 44% of the atoms' spin on one N, it has 1 Si at 1.69 Å, 2 Ag at 2.18 Å and 1 Cd at 2.26 Å, where Se had 1 Si at 2.29 Å, 2 Ag at 2.62 Å and 1 Cd at 2.67 Å, and lies 0.4 Å off the site, and 2 Ag atoms have moved 0.8 Å towards the defect's site.", "At a charge of 0, DD-RSH-CAM leaves a force of 0.9 eV/Å, net of any in the perfect cell, on an atom, so that state might gain up to some tenths of an eV by relaxing."]}, "run_times": {"this_property": ["Our DFT code, r²SCAN DFPT permittivity and Born charges with their ground state (8 atoms, 147 k-points, 8×8×8 k-mesh for the density and further k-points of its own for the field's response): 89 s on 16 vCPUs (AMD EPYC).", "Our DFT code, RPA@r²SCAN dielectric matrix at one q-point with its ground state (8 atoms, 4 k-points, 844 empty bands, 150 eV screening cutoff): 20 s on 16 vCPUs (AMD EPYC).", "Our DFT code, DD-RSH-CAM single point (8 atoms, 75 k-points): 52 s on 16 vCPUs (AMD EPYC).", "Our DFT code, DD-RSH-CAM's screened stand-in single point with band energies (8 atoms, 75 k-points, bands at 2 k-points): 78 s on 16 vCPUs (Intel Xeon).", "Our DFT code, r²SCAN single point, 2 runs (8 atoms): 8 s (200 k-points) and 9 s (75 k-points) on 4 vCPUs.", "Our DFT code, r²SCAN single point with band energies, 3 runs (8 atoms): from 7 s (5×5×5 k-mesh, bands at 4 k-points) to 16 s (147 k-points, bands at 71 k-points) on 4 vCPUs, summing to 34 s.", "Our DFT code, HSE06 single point with band energies (8 atoms, 75 k-points, bands at 2 k-points): 79 s on 16 vCPUs (Intel Xeon).", "Our DFT code, r²SCAN DFPT Γ-point phonons, permittivity and Born charges with their ground state (8 atoms, 147 k-points, 8×8×8 k-mesh for the density and further k-points of its own for the field's response): 8.8 min on 4 vCPUs (Intel Xeon Platinum 8259CL).", "pydefect, finite-size charge corrections, 14 runs: 1 to 5 s each on 4 vCPUs, summing to 34 s.", "Its runs, timed or not, include those on the perfect crystal, and the semilocal search for the defect's structures."]}}